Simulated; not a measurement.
{"formula": "Ca2Pt3Ge5", "space_group": "Cmc2_1", "property": "plasma frequency and Fermi velocity", "method": {"name": "r²SCAN", "program": "The DFT code and BoltzTraP2 26.3.1", "known_error": "In our tests on 28 metals, its plasma frequencies missed the measured ones by 13% in the median and were mostly too high, most of all in the magnets Fe and FeSn, at 1.7 and 2.6 times the measured."}, "notes": ["BoltzTraP2 interpolated the bands from 704 irreducible k-points. The sums over the Fermi surface are at 300 K, without spin–orbit coupling. The plasma frequency is Drude's, unscreened. All electrons are taken to have one mean free path λ, which isn't calculated. Correlations that make electrons heavier are left out."], "structure": {"cell": {"a": 4.279, "b": 24.761, "c": 6.916}, "sites": [["Ca", "4a", 0, 0.0197, 0], ["Ca", "4a", 0, 0.3238, 0.0105], ["Pt", "4a", 0, 0.1067, 0.7305], ["Pt", "4a", 0, 0.2794, 0.5202], ["Pt", "4a", 0, 0.4438, 0.7853], ["Ge", "4a", 0, 0.1014, 0.3637], ["Ge", "4a", 0, 0.2055, 0.8102], ["Ge", "4a", 0, 0.2077, 0.2276], ["Ge", "4a", 0, 0.3831, 0.4736], ["Ge", "4a", 0, 0.4522, 0.1646]], "relaxed_in": "r²SCAN", "starting_structure": "a calculated one from the Alexandria database"}, "values": {"plasma_frequency_eV": 3.28, "rms_fermi_velocity_1e5_m_per_s": 5.29, "resistivity_times_mean_free_path_1e-16_ohm_m2": 25.4, "lowest_plasma_frequency_eV": 1.84, "highest_plasma_frequency_eV": 4.76, "resistivity_times_mean_free_path_along_best_axis_1e-16_ohm_m2": 12.7, "resistivity_times_mean_free_path_along_worst_axis_1e-16_ohm_m2": 75.8}, "ground_state": {"method": "r²SCAN", "program": "dft", "energy_above_hull_meV_per_atom": 31, "magnetic_order": "none"}, "notes_on_the_results": {"notes": ["The plasma frequency is 4.76 eV along a, 2.50 along c and 1.84 along b, with a root mean square of 3.28. On their own k-mesh, these sums have 0.27 states per eV and atom at the Fermi level.", "The resistivity times λ is 12.7 × 10⁻¹⁶ Ω m² along a, 38.1 along c and 75.8 along b, with a harmonic mean of 25.4.", "The remaining notes are on the crystal's structure and ground state.", "Another structure of this formula, one from OQMD in space group Ibam, lies 28 meV per atom below the crystal."]}, "run_times": {"this_property": ["r²SCAN single point with band energies, 7 runs (20 atoms, 120 k-points): from 57 s (bands at 62 k-points) to 4.8 min (bands at 320 k-points) on 16 vCPUs (Intel Xeon), summing to 20 min.", "BoltzTraP2, band interpolation and Boltzmann transport, 4 runs (20 atoms, 8 bands): from 3 s (62 irreducible k-points) to 4 s (704 irreducible k-points) on 4 vCPUs (AMD EPYC), summing to 13 s.", "Together these used 5.4 vCPU-hours."]}}